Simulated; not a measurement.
{"formula": "C17H19ClN2O", "space_group": "P-1", "property": "spin–orbit splittings at the band edges", "method": {"name": "r²SCAN with spin–orbit coupling", "program": "dft", "known_error": "In our tests on 11 semiconductors with no atom heavier than tellurium, r²SCAN's split-off energies were typically 5% under the measured ones (in Carrier and Wei, arXiv:cond-mat/0403409), while its gaps are usually too narrow, and its spin splittings have had only one test against measurement (Sakano et al., arXiv:1205.3005)."}, "notes": ["The bands, and so the gap, were made self-consistent with spin–orbit coupling, with no atom moved.", "The crystal has an inversion, which with time reversal keeps every level twofold, so no band's spins are split.", "Coordinates of k are in the reciprocal axes of the conventional cell."], "caution": "The crystal's structure or ground state is in some doubt; see the notes after the results.", "structure": {"cell": {"a": 6.848, "b": 9.167, "c": 12.255, "alpha": 95.59, "beta": 106.62, "gamma": 94.97}, "sites": [["C", "2i", 0.0221, 0.3034, 0.4913], ["C", "2i", 0.0173, 0.2521, 0.8405], ["C", "2i", 0.0356, 0.7025, 0.271], ["C", "2i", 0.0369, 0.8945, 0.1453], ["C", "2i", 0.1317, 0.8081, 0.3679], ["C", "2i", 0.14, 0.9972, 0.238], ["C", "2i", 0.1764, 0.7659, 0.4896], ["C", "2i", 0.1815, 0.951, 0.3475], ["C", "2i", 0.211, 0.1519, 0.2243], ["C", "2i", 0.2591, 0.9009, 0.5804], ["C", "2i", 0.2997, 0.5652, 0.0267], ["C", "2i", 0.3381, 0.657, 0.5089], ["C", "2i", 0.3595, 0.5184, 0.1355], ["C", "2i", 0.3649, 0.711, 0.0159], ["C", "2i", 0.4782, 0.6146, 0.2297], ["C", "2i", 0.4607, 0.2405, 0.7827], ["C", "2i", 0.483, 0.808, 0.1101], ["H", "2i", -0.0059, 0.9228, 0.0585], ["H", "2i", 0.0112, 0.6658, 0.5955], ["H", "2i", 0.088, 0.4886, 0.7973], ["H", "2i", 0.0908, 0.4017, 0.5518], ["H", "2i", 0.1341, 0.2238, 0.5006], ["H", "2i", 0.144, 0.1763, 0.137], ["H", "2i", 0.1506, 0.9829, 0.5715], ["H", "2i", 0.1711, 0.2335, 0.2831], ["H", "2i", 0.2561, 0.0337, 0.4204], ["H", "2i", 0.2871, 0.5568, 0.4478], ["H", "2i", 0.2814, 0.8661, 0.6655], ["H", "2i", 0.3099, 0.4056, 0.1434], ["H", "2i", 0.378, 0.1683, 0.2429], ["H", "2i", 0.3683, 0.6266, 0.5958], ["H", "2i", 0.4066, 0.954, 0.578], ["H", "2i", 0.3676, 0.1651, 0.7091], ["H", "2i", 0.4826, 0.7082, 0.5004], ["H", "2i", 0.4689, 0.0801, 0.9009], ["H", "2i", 0.4768, 0.4227, 0.6865], ["O", "2i", 0.0093, 0.4382, 0.7167], ["N", "2i", 0.1281, 0.342, 0.9398], ["N", "2i", 0.1798, 0.4749, 0.9278], ["Cl", "2i", 0.2969, 0.773, 0.8822]], "relaxed_in": "r²SCAN+rVV10", "starting_structure": "a measured one from the Crystallography Open Database"}, "values": {"r²SCAN_gap_without_the_coupling_eV": 1.86, "r²SCAN_gap_with_the_coupling_eV": 1.86, "valence_top_at": "near k = (−0.5, 0.5, 0.42)", "conduction_bottom_at": "zone-boundary point k = (0.5, −0.5, 0)", "valence_spin_splitting_meV": 0, "valence_spin_splitting_coefficient_α_eV_Å": 0, "conduction_spin_splitting_meV": 0, "conduction_spin_splitting_coefficient_α_eV_Å": 0}, "ground_state": {"method": "r²SCAN+rVV10", "program": "dft", "energy_above_hull_meV_per_atom": 214, "magnetic_order": "none"}, "notes_on_the_results": {"notes": ["Without the coupling, neither edge is a threefold level that lies clear of the other bands, so no split-off energy is given.", "The remaining notes are on the crystal's structure and ground state.", "Its volume ends 8% smaller than in the measured structure from which it began. The calculation leaves out thermal and zero-point expansion.", "In our tests on crystals of molecules, so narrow a gap in r²SCAN+rVV10 was typically 25 to 40% narrower than HSE06's, which may itself be too narrow."]}, "run_times": {"this_property": ["r²SCAN single point, 2 runs (80 atoms): 24 s (18 k-points) and 25 s (60 k-points) on 16 vCPUs (Intel Xeon).", "r²SCAN single point with band energies, 2 runs (80 atoms, 18 k-points): 24 s (bands at 38 k-points) and 48 s (bands at 68 k-points) on 16 vCPUs (Intel Xeon).", "r²SCAN+SOC single point with band energies (80 atoms, 18 k-points, with a search for the band edges over many further k-points): 67 s on 16 vCPUs (Intel Xeon).", "Together these used 50 vCPU-minutes."]}}